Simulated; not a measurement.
{"formula": "SrIr4Ge6", "space_group": "I-42m", "property": "Mössbauer parameters", "of": {"nucleus": "193Ir"}, "method": {"name": "r²SCAN", "program": "dft", "known_error": "These runs use's own PAW data, which differ from the ground state's."}, "notes": ["Spin–orbit coupling is left out, which can move the gradients at and beside Ir. In our tests it moved some heavy elements' by next to nothing, and Bi's in Bi₂Se₃ by over half."], "structure": {"cell": {"a": 6.663, "c": 8.979}, "sites": [["Sr", "2a", 0, 0, 0], ["Ir", "8i", 0.1782, 0.1782, 0.4119], ["Ge", "4c", 0, 0.5, 0], ["Ge", "8i", 0.1718, 0.1718, 0.6954]], "relaxed_in": "r²SCAN", "starting_structure": "a calculated one from the Open Quantum Materials Database"}, "values": {"sites": {"Ir": {"isomer_shift_mm_per_s": -0.31, "quadrupole_splitting_mm_per_s": 1.81, "Vzz_1e21_V_per_m2": 11.7, "asymmetry": 0.16, "Vzz_axis": "at right angles to c"}}}, "ground_state": {"method": "r²SCAN", "program": "dft", "energy_above_hull_meV_per_atom": 10, "magnetic_order": "none"}, "notes_on_the_results": {"notes": ["The parameters are for atoms at rest. Velocities are for the γ ray of 73 keV. The splitting has the sign of eQVzz, for the ground level's tabulated quadrupole moment Q of +751 mb (Stone, IAEA, INDC(NDS)-0833, 2021).", "By Löwdin's projections in the DFT code, Ir's d orbitals hold 8.07 electrons, and dxy + dx²−y² − (dxz + dyz)/2 − dz² is +0.12, with z along the axis of Vzz. These counts move charge from anions to cations, so they compare only between sites with like neighbours, and to about 0.03 electron. A positive imbalance makes Vzz more positive, but uneven p orbitals, which aren't counted, often outweigh it.", "The isomer shift is against Ir metal, from the density at the nucleus by a straight line that is fitted to the measured shifts of 7 sites. So few sites make the known error itself unsure, and five of them are complex ions, which we calculated in salts of our own choice."]}, "run_times": {"this_property": ["r²SCAN single point with electric field gradients (11 atoms, 10×10×10 k-mesh): 76 s on 4 vCPUs (Intel Xeon).", "r²SCAN single point with electric field gradients on a coarser k-mesh as a check (11 atoms, 432 k-points): 55 s on 4 vCPUs (Intel Xeon).", "r²SCAN single point (11 atoms, 432 k-points): 39 s on 4 vCPUs (AMD EPYC).", "Together these used 11 vCPU-minutes."]}}